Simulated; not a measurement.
{"step": "CHOH* → CH* + OH*", "face": "MnP-type RhSi(011)", "about": "Part of a network of reactions for the thermal atomic layer deposition of RhSi on itself. The slab was cut from the crystal at rev-vdW-DF2's lattice (a = 5.570, b = 3.107, c = 6.393 Å), and is 7.0 Å thick, with its lowest 50% of atoms held and Si outermost. In rev-vdW-DF2 it had the lowest surface energy of 38 endings of 9 low-index faces that aren't polar, each in its smallest cell, at chemical potentials midway between those of the film's equilibria with its two neighbouring solids. In rev-vdW-DF2's tests of this slab with Cl, CO and an adatom, a finer k-mesh than the energies' moved an energy of adsorption by up to 0.02 eV (1.2%), and more held layers by 0.05 eV (3.8%), where the percentages are of those energies' mean size. The film is taken to be this form of the crystal, though it may grow in another, or be amorphous.", "method": "Plane-wave PAW DFT in our DFT code. rev-vdW-DF2 made the structures and vibrations, from starts that learned potentials proposed, and r²SCAN+rVV10, optB88-vdW and RPBE are single points on those structures. optB88-vdW is close kin to rev-vdW-DF2, so their agreement shows little, and RPBE has no dispersion, so it binds large fragments too weakly. A star marks what is adsorbed. Each fragment is alone in its cell on a clean face, where a film that grows is crowded and rough. Energies are electronic, with no zero-point energy unless they say so. The slab is Rh48Si48, with its lowest 48 atoms held, in a cell of 1.58 nm² by 22.5 Å, with a dipole correction. Its k-mesh is 2×2 shifted for structures and 2×2 shifted for energies, which are extrapolated from a Gaussian smearing of 0.2 eV. Each energy had a search for lower electronic states. rev-vdW-DF2's also tested for a magnet, and the other methods have spin only where it found one. Wavenumbers are with the slab held still, so by the reduced mass the stretch of a bond to one of its atoms is too low, by up to about half where that atom is much the lighter. Reactants and products are each at their lowest found, and apart, from runs that aren't among those timed here. Atoms count as bonded within 1.22 times the sum of their covalent radii plus 0.1 Å, and hollows of different stacking aren't told apart.", "search": "The learned potential PET-MAD began 18 scans and 40 guesses with the bonds half made, and refined the lowest, which it also tried at 24 other places. Another learned potential climbed from 32 copies of the lowest tops. DFT tried 4 of the lowest paths, and a lower one may exist. Moves between sites and conformers are taken to be faster than the step. One calculator jumped between all these structures, which is the likely cause of any warning on its trajectory's energy.", "known_errors": ["Against 15 barriers of small molecules on Ru, Rh, Ir and NiAl, derived from measurements (three are those of functionals that match molecular beams, one of them RPBE), the mean absolute error was 0.41 eV (46% of the mean size) in rev-vdW-DF2, 0.50 (55%) in r²SCAN+rVV10, 0.35 (39%) in optB88-vdW and 0.16 (18%) in RPBE. On average rev-vdW-DF2 put the 7 from the gas 0.56 eV (77%) too low, the 5 splittings on the surface 0.29 eV (31%) too low and the 3 recombinations 0.28 eV (22%) too high. In rev-vdW-DF2, 29 differences between them of over 0.2 eV (0.87 on average) were 58% off, and 86% had the right sign. So rev-vdW-DF2 missed our pass mark (0.2 eV and 25%, with differences under 50% off and 85% right in sign). RPBE met it. Trends between faces are barely tested. No measured case had a halogen, a precursor or a large ligand, or was on Mo or a silicide.", "A random 162 steps were searched again on PET-MAD alone, about three times as hard and from another seed. In rev-vdW-DF2 its top was over 0.1 eV lower (about 14% of a typical barrier) in 24, and that much higher in 11. Only 10 of the lower ones were converged saddles that lead to the products, and those were at most 0.5 eV lower.", "As a test of the program alone, VASP made r²SCAN+rVV10 single points on the same structures for 1099 steps of smaller fragments without spin. Its barriers differed from our DFT code's by a mean 0.004 eV (0.6% of their mean size), and by at most 0.03."], "outcome": "The top is a saddle that was converged on DFT's forces, with a negative curvature along its mode. DFT relaxations from its two sides gave the structures before and after it. Those could stop at 0.05 eV/Å, so either may be a shelf and no true minimum.", "top_above_the_reactants_eV": {"rev-vdW-DF2": 0.51, "r²SCAN+rVV10": 0.49, "optB88-vdW": 0.49, "RPBE": 0.61, "range": "0.12 eV, 23% of their mean size (0.02 eV without RPBE)"}, "reaction_energy_eV": {"rev-vdW-DF2": -0.78, "r²SCAN+rVV10": -0.94, "optB88-vdW": -0.77, "RPBE": -0.81, "range": "0.17 eV, 21% of their mean size (0.17 eV without RPBE)", "signs": "agree"}, "rates": {"about": "By transition-state theory, at kT/h over the highest in free energy of the top and the two sides, with no tunnelling, diffusion or count of equivalent paths. Where two fragments meet, a constant is per site, and is to be multiplied by both coverages. The adsorbate's atoms vibrate harmonically on a rigid slab, with imaginary modes and those under 50 cm⁻¹ raised to that, which understates the entropy of what is loosely bound.", "°C": [200, 300, 400], "forward": {"rev-vdW-DF2_zero_point_change_to_the_top_eV": -0.07, "rev-vdW-DF2_prefactor_over_the_top_at_300_°C_per_s": "2.5e+12", "log10_rate_constant_per_s": {"rev-vdW-DF2": [7.7, 8.5, 9.1], "r²SCAN+rVV10": [7.9, 8.7, 9.3], "optB88-vdW": [7.9, 8.7, 9.3], "RPBE": [6.6, 7.6, 8.4], "range": [1.3, 1.1, 0.9], "range_without_RPBE": [0.2, 0.2, 0.2]}}, "backward": {"rev-vdW-DF2_zero_point_change_to_the_top_eV": 0.03, "rev-vdW-DF2_prefactor_over_the_top_at_300_°C_per_s": "1.9e+12", "log10_rate_constant_per_s": {"rev-vdW-DF2": [-1.7, 0.7, 2.4], "r²SCAN+rVV10": [-3.2, -0.5, 1.4], "optB88-vdW": [-1.4, 1.0, 2.6], "RPBE": [-3.2, -0.5, 1.4], "range": [1.8, 1.5, 1.2], "range_without_RPBE": [1.8, 1.5, 1.2]}}}, "in_rev-vdW-DF2": {"apart": {"CHOH*": "C to 1 Rh and 1 Si", "CH*": "C to 2 Rh and 2 Si", "OH*": "O to 1 Si"}, "along_the_path": {"before": {"eV_against_the_top_on_the_structures_mesh": -0.2, "parting_C1–O3_Å": 1.52, "bonded": "C to 1 Rh and 1 Si; O to 1 Si"}, "top": {"eV_against_the_top_on_the_structures_mesh": 0.0, "parting_C1–O3_Å": 1.95, "bonded": "C to 1 Rh and 1 Si; O to 1 Si"}, "after": {"eV_against_the_top_on_the_structures_mesh": -1.18, "parting_C1–O3_Å": 2.98, "bonded": "C to 2 Rh and 1 Si; O to 1 Si"}}, "at_the_top": {"bonds_to_the_slab_Å": {"C1–Si(s)": [1.86], "C1–Rh(s)": [2.04], "O3–Si(s)": [1.79]}, "own_bonds_Å": {"C1–H2": 1.09, "O3–H4": 0.98}, "bader_charge_e": -1.23, "bader_charges_e": {"C1": -0.7, "H2": 0.1, "O3": -1.2, "H4": 0.57}, "work_function_eV": {"clean": 4.84, "with_it": 4.62}, "d_band_centre_of_the_bonded_atoms_when_clean_eV": -2.05, "largest_move_of_a_slab_atom_Å": 0.24, "wavenumbers_cm-1": "324i 149 266 426 460 559 604 775 859 947 3084 3574", "structure_Å": "C1 0.00 0.00 1.10; H2 -0.48 0.54 1.91; O3 1.75 0.50 1.77; H4 2.17 -0.31 2.14; Rh(s) 0.14 0.61 -0.84; Si(s) -0.05 -1.65 0.23; Si(s) 2.35 0.92 0.13"}}, "run_times": ["a search for a fragment's poses with the learned potential PET-MAD (100 atoms): 119 s on 16 vCPUs (AMD EPYC).", "a search for a step's saddles with the learned potential PET-MAD (100 atoms): 444 s on 16 vCPUs (AMD EPYC).", "rev-vdW-DF2 search for a saddle and its ends in our DFT code, with the learned potential PET-MAD choosing the steps, 2 runs (100 atoms): 766 to 914 s each on 16 vCPUs (AMD EPYC, Intel Xeon).", "rev-vdW-DF2 relaxation of a slab in our DFT code (96 atoms): 34 s on 16 vCPUs (AMD EPYC).", "rev-vdW-DF2 single point on a slab in our DFT code, with a search for lower electronic states, 3 runs (96 to 100 atoms): 20 to 224 s each on 16 vCPUs (AMD EPYC).", "r²SCAN+rVV10 single point on a slab in our DFT code, with a search for lower electronic states, 2 runs (96 to 100 atoms): 98 to 149 s each on 16 vCPUs (AMD EPYC).", "optB88-vdW single point on a slab in our DFT code, with a search for lower electronic states, 2 runs (96 to 100 atoms): 34 to 54 s each on 16 vCPUs (AMD EPYC).", "RPBE single point on a slab in our DFT code, with a search for lower electronic states, 2 runs (96 to 100 atoms): 19 to 30 s each on 16 vCPUs (AMD EPYC).", "searches for saddles and their ends with a learned potential, and not DFT (100 atoms): 14 s on one shared H100.", "rev-vdW-DF2 force constants of an adsorbate by finite differences in our DFT code (100 atoms): 403 s on 16 vCPUs (AMD EPYC)."]}